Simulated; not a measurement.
{"formula": "V2SiO4", "space_group": "Pnma", "property": "surface energy and band edges", "of": {"face": "(0 1 0)", "terminations": ["V, with O at 0.22 Å beneath it as cut", "O, with VSiO2 at 1.30 Å beneath it as cut"]}, "method": {"name": "r²SCAN+U (U = 1 eV on V) on a slab", "program": "dft"}, "notes": ["The cut breaks 19.6 V–O (2.14 to 2.18 Å) bonds per nm², for the two new faces together.", "The slab's two sides differ, so its energy and stress are their means, and any pair of numbers is in the order of the terminations.", "With a U, the d or f electrons at a face may have several states, and no other was sought.", "The slab is bare and stoichiometric. A learned potential (PET-OMat) chose its cut.", "The remaining notes are on the crystal's structure and ground state.", "A non-collinear magnetic order, of which none was calculated, may be lower.", "In our tests on oxides, the gap in r²SCAN with a U missed measured ones by 0.5 eV on average, and was about as often too wide as too narrow.", "r²SCAN+U can choose the wrong magnetic order, or give one to a crystal that really has none."], "caution": "Some of these results are doubtful; see the notes after them.", "values": {"mean_surface_energy_J_per_m2": null, "ionisation_energy_eV": null, "electron_affinity_eV": null}, "structure": {"cell": {"a": 10.484, "b": 6.076, "c": 4.862}, "sites": [["V", "4a", 0, 0, 0], ["V", "4c", 0.2274, 0.25, 0.494], ["Si", "4c", 0.4053, 0.25, 0.9281], ["O", "4c", 0.05, 0.25, 0.7066], ["O", "4c", 0.405, 0.25, 0.2605], ["O", "8d", 0.1614, 0.5362, 0.2786]], "relaxed_in": "r²SCAN+U (U = 1 eV on V)", "starting_structure": "a calculated one from the Alexandria database", "slab": {"atoms": 84, "thickness_A": 18.2, "surface_cell": {"a": 4.86, "b": 10.48, "gamma": 90.0}}}, "ground_state": {"method": "r²SCAN+U", "program": "dft", "energy_above_hull_meV_per_atom": 27, "magnetic_order": "antiferromagnetic", "kind_of_order_is_decided_in_this_method": false}, "notes_on_the_results": {"notes": ["As cut, the slab has an electric field inside, from a polar cut or from charge that passes between its sides, and it wasn't relaxed. Another termination of this face needn't have one. Such a field tilts a slab's levels, and makes its energy depend on its thickness. So its figures are unreliable, and none is given as a value.", "The remaining notes are on the crystal's structure and ground state.", "The crystal lies 27 meV per atom above another structure of this formula, one from the Materials Project in space group Fd-3m.", "The magnetic order is undecided, since the lowest states are too close to rank with confidence.", "In its magnetic order, a distortion shifts atoms by up to 0.04 Å, which is averaged out in the structure that is given."], "on_the_method": {"known_error": "None applies, since it gives no value."}}, "run_times": {"this_property": ["The learned potential PET-OMat, first guess at the structure, which DFT may not use (28 atoms): 9 s on 4 vCPUs (Intel Xeon).", "The learned potential PET-OMat, screening and relaxations of candidate slabs, 4 runs: from 97 s (at most 96 atoms, 1 face) to 6.8 min (at most 96 atoms, 9 faces) on 16 vCPUs (AMD EPYC), summing to 16 min.", "r²SCAN+U relaxation in a fixed cell, 9 runs (spin-polarised, cell with vacuum): from 26 s (28 atoms, 12 k-points, 4 steps) to 6.5 min (84 atoms, 24 k-points, 8 steps) on 16 vCPUs (AMD EPYC), summing to 24 min.", "r²SCAN+U single point, 19 runs (spin-polarised): from 17 s (28 atoms, 40 k-points) to 13 min (84 atoms, 72 k-points, cell with vacuum) on 16 vCPUs (AMD EPYC), summing to 45 min.", "r²SCAN+U single point (28 atoms, 6 k-points, spin-polarised, cell with vacuum): 37 s on 4 vCPUs (AMD EPYC).", "r²SCAN+U single point with band energies, 5 runs (spin-polarised): from 14 s (28 atoms, 30 k-points, bands at 1 k-point) to 7.0 min (84 atoms, 60 k-points, bands at 18 k-points, cell with vacuum) on 16 vCPUs (AMD EPYC), summing to 17 min.", "HSE06 single point with band energies (28 atoms, 30 k-points, bands at 3 k-points, spin-polarised): 1.7 min on 16 vCPUs (AMD EPYC).", "HSE06 single point, 4 runs (spin-polarised, cell with vacuum): from 88 s (28 atoms, 6 k-points) to 8.9 min (56 atoms, 10 k-points) on 16 vCPUs (AMD EPYC), summing to 25 min.", "Together these used 34 vCPU-hours.", "These runs were for 5 cuts of its faces together."]}}